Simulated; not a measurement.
{"material": "Be on InAlAs₂(110)", "family": "semiconductors under one contact", "design": {"semiconductor": "InAlAs2", "face": "(110)", "contact": "Be"}, "name": "Be on InAlAs₂(110)", "semiconductor": "InAlAs2", "semiconductor_face": "(110)", "contact": "Be", "contact_structure": "hcp", "contact_space_group": "P6_3/mmc", "spin": "none, so any magnetic order is left out", "terminating_element": null, "segregated_element": null, "method": "Periodic cells of alternating semiconductor and contact, each with two interfaces and its own orientation of the contact, which takes the strain. The learned potential PET-MAD chose each cell's endings and arrangement. Our DFT code then relaxed all but the semiconductor's middle in r²SCAN (PAW, 480 eV). A barrier joins r²SCAN's Fermi level to the bulk's HSE06 band edges through the electrostatic potential in that middle, with spin–orbit coupling in the valence edge. It and the interface energy are means of the cell's two interfaces. The interface energy is against the bulk semiconductor and the strained contact, whose strain energy is the learned potential's, at the chemical potentials given, which are in the middle of any range that is left free, and against the pure element for any added atoms. That with no reservoir has each cell at the potentials that favour it least, of those that the two crystals allow with the difference between the two mixed elements held as given. A relaxation has settled once its forces are under 0.12 eV/Å and the next step promises under 0.03 eV, or once they are under 0.35 eV/Å and two steps have gained under 0.03 eV.", "check_against_measurements": {"summary": "The calculated electron barriers were compared with 84 published values, for cleanly laid metals and a few silicides on 16 semiconductors, and their difference between two semiconductors under one contact was 0.42 eV off (root mean square), or 0.38 eV without two partly finished cases. Diamond, SiC, GaN and ZnO were then set aside, as their barriers had been 0.6 to 1.2 eV off in separate checks of changing the contact, and on the other eleven it was 0.30 eV off, against 0.58 eV for predicting none, with barriers that were 0.16 eV too low on average, and nearly 0.4 eV on ZnS, ZnTe and CdTe. The difference between two contacts on one III–V crystal was worse than predicting none, and so was that between two nitrides or other such compounds on Si or Ge. On Ge, counting a later comparison, six of the seven contacts that were calculated under 0.35 eV measure 0.49 to 0.60. The ordered alloys, InAs, GaSb, AlSb, AlP, BP, BAs, BeTe, CdSe, the polar faces of CdS, compound contacts on any of these but Si and Ge, hole barriers, interface energies and the effect of changing the face are unchecked.", "properties": {"electron barrier": {"bar": "missed, with an error in a change of 0.42 eV, against a bar of 0.40 and 1.50 for predicting no change, once two partly finished cases are counted", "least_change_taken_as_resolved": "0.45 eV"}}, "failed": {"a barrier's change between two contacts on one III–V crystal": "an error in a change of 0.22 eV, against a bar of 0.40 and 0.17 for predicting no change", "a barrier's change between two nitrides or other such compounds on Si or Ge": "an error in a change of 0.36 eV, against a bar of 0.40 and 0.26 for predicting no change"}}, "notes": ["arsenic's chemical potential is against its layers as r²SCAN relaxed them, which lie much further apart than in grey arsenic", "every interface is clean and at 0 K; the search lets the outer 3 to 4 Å of each crystal mix, which for a reactive metal can take up most or all of the contact, as that may be only 11 Å thick", "the search is short and can miss the lowest arrangement, and the barriers have no image lowering or band bending", "the k-mesh is shifted to leave out the zone's centre, so states at a band's very edge aren't sampled; a negative barrier means that the Fermi level lies in the band, and its size is rough", "VASP supplied the band edges' small steps from the k-mesh to the true extrema, and the spin–orbit shift", "the two mixed elements' chemical potentials differ as the energies of formation of InAs and AlAs do, or as nearly as the contact allows", "InAlAs₂ is an ordered crystal, which stands for the alloy with equal parts"], "caution": "Some of these results are doubtful; see the notes after them.", "electron_barrier_eV": 0.25, "hole_barrier_eV": 1.11, "hse06_band_gap_eV": 1.36, "interface_energy_J_per_m2": 1.68, "interface_energy_with_no_reservoir_J_per_m2": 1.71, "values_are": "means over the cells", "cells_without_a_result": 0, "barrier_standard_error_eV": 0.09, "barrier_standard_error_is": "from these cells' scatter", "chemical_potentials_against_the_elements_eV": {"In": -0.37, "Al": -0.85, "As": -0.37, "Be": 0.0}, "cells": [{"contact_face": "(0001)", "contact_strains_percent": [0.4, -2.9], "area_angstrom2": 73.6, "formula": "Al21As39Be153In18", "electron_barrier_eV": 0.16, "hole_barrier_eV": 1.2, "interface_energy_J_per_m2": 1.63, "k_mesh": [4, 2, 1], "largest_force_eV_per_angstrom": 0.061, "relaxation_settled": true, "thickest_mixed_layer_angstrom": 0.0, "contact_atoms": 153, "contact_atoms_over_3.6_angstrom_from_the_semiconductors": 119, "structure_from_the_learned_potential": {"lattice_angstrom": [[0.0, 5.901, 0.0], [-12.467, 0.0, 0.0], [-3.963, -0.58, 43.405]], "species": ["Be", "Be", "Be", "Be", "Be", "Be", "Be", "Be", "Be", "Be", "Be", "Be", "Be", "Be", "Be", "Be", "Be", "Be", "Be", "Be", "Be", "Be", "Be", "Be", "Be", "Be", "Be", "Be", "Be", "Be", "Be", "Be", "Be", "Be", "Al", "As", "As", "Al", "Al", "As", "As", "As", "In", "As", "In", "In", "Al", "Al", "Al", "As", "As", "As", "As", "As", "As", "In", "In", "In", "Al", "As", "Al", "As", "Al", "As", "As", "As", "As", "In", "In", "In", "Al", "As", "Al", "As", "Al", "As", "As", "As", "As", "In", "In", "In", "Al", "As", "Al", "As", "Al", "As", "As", "As", "As", "In", "In", "In", "Al", "Al", "Al", "As", "As", "As", "As", "As", "Al", "As", "In", "In", "In", "Al", "As", "Al", "As", "As", "Be", "Be", "Be", "Be", "Be", "Be", "Be", "Be", "Be", "Be", "Be", "Be", "Be", "Be", "Be", "Be", "Be", "Be", "Be", "Be", "Be", "Be", "Be", "Be", "Be", "Be", "Be", "Be", "Be", "Be", "Be", "Be", "Be", "Be", "Be", "Be", "Be", "Be", "Be", "Be", "Be", "Be", "Be", "Be", "Be", "Be", "Be", "Be", "Be", "Be", "Be", "Be", "Be", "Be", "Be", "Be", "Be", "Be", "Be", "Be", "Be", "Be", "Be", "Be", "Be", "Be", "Be", "Be", "Be", "Be", "Be", "Be", "Be", "Be", "Be", "Be", "Be", "Be", "Be", "Be", "Be", "Be", "Be", "Be", "Be", "Be", "Be", "Be", "Be", "Be", "Be", "Be", "Be", "Be", "Be", "Be", "Be", "Be", "Be", "Be", "Be", "Be", "Be", "Be", "Be", "Be", "Be", "Be", "Be", "Be", "Be", "Be", "Be", "Be", "Be", "Be", "Be", "Be", "Be"], "cartesian_positions_angstrom": [[-4.937, 4.056, -15.344], [-3.466, 5.786, -15.337], [-11.552, 5.102, -15.315], [-7.158, 4.414, -15.314], [-9.339, 4.76, -15.307], [-1.281, 5.445, -15.312], [-0.555, 3.375, -15.309], [-10.083, 0.955, -15.296], [-2.014, 1.638, -15.297], [-4.21, 1.98, -15.301], [-5.68, 0.24, -15.294], [-2.756, 3.702, -15.297], [-7.874, 0.606, -15.281], [-10.817, 3.026, -15.29], [-12.282, 1.302, -15.29], [-8.61, 2.688, -15.267], [-6.407, 2.335, -15.268], [-4.667, 5.272, -13.619], [-9.096, 6.022, -13.535], [-0.282, 4.616, -13.522], [-10.559, 4.294, -13.516], [-12.008, 2.588, -13.52], [-6.889, 5.644, -13.5], [-2.494, 4.94, -13.506], [-3.954, 3.258, -13.504], [-0.998, 0.793, -13.492], [-6.122, 3.633, -13.502], [-3.241, 1.135, -13.495], [-11.322, 0.467, -13.491], [-8.332, 3.989, -13.446], [-5.38, 1.504, -13.434], [-9.815, 2.262, -13.406], [-7.571, 1.883, -13.402], [-1.742, 2.913, -13.379], [-4.191, 5.945, -11.448], [-2.044, 1.447, -11.462], [-10.258, 1.118, -11.458], [-12.477, 5.759, -11.424], [-8.185, 5.593, -11.342], [-6.345, 1.37, -11.353], [-4.155, 4.612, -9.371], [-12.44, 4.529, -9.329], [-10.4, 2.89, -9.435], [-8.321, 4.451, -9.232], [-2.092, 3.037, -9.326], [-6.195, 2.989, -9.285], [-12.457, 5.909, -7.25], [-4.147, 5.909, -7.251], [-8.323, 5.914, -7.236], [-2.073, 1.353, -7.312], [-10.397, 1.348, -7.307], [-6.222, 1.327, -7.273], [-8.311, 4.554, -5.194], [-4.156, 4.554, -5.194], [0.0, 4.554, -5.194], [-10.389, 2.951, -5.194], [-6.233, 2.951, -5.194], [-2.078, 2.951, -5.194], [-8.311, 0.0, -3.117], [-10.389, 1.348, -3.117], [-4.156, 0.0, -3.117], [-6.233, 1.348, -3.117], [0.0, 0.0, -3.117], [-2.078, 1.348, -3.117], [-8.311, 4.554, -1.039], [-4.156, 4.554, -1.039], [0.0, 4.554, -1.039], [-10.389, 2.951, -1.039], [-6.233, 2.951, -1.039], [-2.078, 2.951, -1.039], [-8.311, 0.0, 1.039], [-10.389, 1.348, 1.039], [-4.156, 0.0, 1.039], [-6.233, 1.348, 1.039], [0.0, 0.0, 1.039], [-2.078, 1.348, 1.039], [-8.311, 4.554, 3.117], [-4.156, 4.554, 3.117], [0.0, 4.554, 3.117], [-10.389, 2.951, 3.117], [-6.233, 2.951, 3.117], [-2.078, 2.951, 3.117], [-8.311, 0.0, 5.194], [-10.389, 1.348, 5.194], [-4.156, 0.0, 5.194], [-6.233, 1.348, 5.194], [0.0, 0.0, 5.194], [-2.078, 1.348, 5.194], [-8.328, 4.546, 7.256], [-4.15, 4.528, 7.257], [-12.454, 4.554, 7.282], [-2.062, 2.941, 7.269], [-6.24, 2.943, 7.277], [-10.399, 2.933, 7.284], [-8.348, 5.913, 9.287], [-4.148, 5.89, 9.294], [-12.445, 5.9, 9.342], [-6.241, 1.296, 9.364], [-2.06, 1.319, 9.36], [-10.408, 1.414, 9.475], [-8.411, 4.328, 11.202], [-4.152, 4.453, 11.313], [-10.447, 3.001, 11.369], [-12.35, 4.534, 11.425], [-2.009, 2.984, 11.381], [-6.229, 2.884, 11.442], [-8.421, 5.738, 13.353], [-4.04, 5.606, 13.428], [-2.15, 1.321, 13.419], [-12.449, 5.939, 13.483], [-10.481, 1.66, 13.469], [-6.047, 1.211, 13.539], [-10.108, 3.037, 15.455], [-5.706, 2.387, 15.481], [-3.465, 2.008, 15.484], [-1.288, 1.644, 15.518], [-4.22, 4.106, 15.537], [-9.367, 0.928, 15.545], [-7.209, 0.597, 15.546], [-12.322, 3.391, 15.561], [-11.606, 1.264, 15.56], [-2.784, 5.774, 15.583], [-2.022, 3.761, 15.59], [-10.868, 5.076, 15.594], [-4.986, 6.141, 15.602], [-6.445, 4.41, 15.602], [-7.906, 2.712, 15.608], [-8.655, 4.73, 15.619], [-0.561, 5.407, 15.699], [-2.307, 2.463, 17.347], [-3.772, 0.734, 17.357], [-4.508, 2.813, 17.352], [-8.18, 1.423, 17.364], [-11.121, 3.83, 17.368], [-1.577, 0.369, 17.373], [-10.382, 1.761, 17.365], [-0.108, 2.106, 17.372], [-6.715, 3.148, 17.374], [-7.446, 5.229, 17.382], [-9.649, 5.57, 17.388], [-5.974, 1.079, 17.377], [-5.234, 4.885, 17.389], [-8.917, 3.494, 17.393], [-3.052, 4.539, 17.401], [-11.835, 5.913, 17.426], [-0.835, 4.184, 17.424], [-2.04, 3.712, 19.181], [-1.305, 1.633, 19.164], [-0.571, 5.446, 19.197], [-4.238, 4.064, 19.185], [-3.504, 1.983, 19.153], [-2.77, 5.8, 19.17], [-6.436, 4.408, 19.177], [-5.704, 2.33, 19.164], [-4.968, 6.146, 19.164], [-8.634, 4.75, 19.192], [-7.902, 2.672, 19.178], [-7.168, 0.591, 19.161], [-10.836, 5.094, 19.184], [-10.104, 3.013, 19.164], [-9.371, 0.932, 19.16], [-12.303, 3.366, 19.182], [-11.571, 1.281, 19.173], [-2.311, 2.452, 20.955], [-1.577, 0.369, 20.958], [-0.842, 4.186, 20.97], [-4.51, 2.8, 20.949], [-3.777, 0.717, 20.951], [-3.042, 4.537, 20.963], [-6.71, 3.146, 20.957], [-5.978, 1.064, 20.954], [-5.242, 4.885, 20.961], [-8.91, 3.491, 20.959], [-8.177, 1.408, 20.953], [-7.442, 5.229, 20.96], [-11.109, 3.838, 20.958], [-10.377, 1.754, 20.955], [-9.642, 5.575, 20.962], [-0.111, 2.102, 20.958], [-11.843, 5.921, 20.968], [-2.037, 3.71, 22.745], [-1.302, 1.628, 22.744], [-0.57, 5.447, 22.75], [-4.236, 4.057, 22.74], [-3.502, 1.975, 22.739], [-2.77, 5.795, 22.743], [-6.436, 4.404, 22.742], [-5.702, 2.321, 22.74], [-4.969, 6.141, 22.742], [-8.637, 4.75, 22.742], [-7.903, 2.667, 22.74], [-7.169, 0.586, 22.74], [-10.837, 5.098, 22.747], [-10.104, 3.014, 22.741], [-9.37, 0.932, 22.743], [-12.304, 3.362, 22.745], [-11.57, 1.28, 22.748], [-2.309, 2.449, 24.526], [-1.576, 0.367, 24.531], [-0.842, 4.187, 24.526], [-4.509, 2.794, 24.522], [-3.776, 0.712, 24.529], [-3.041, 4.533, 24.522], [-6.709, 3.14, 24.524], [-5.976, 1.057, 24.526], [-5.241, 4.878, 24.522], [-8.909, 3.487, 24.516], [-8.178, 1.403, 24.527], [-7.442, 5.222, 24.519], [-11.108, 3.838, 24.524], [-10.377, 1.753, 24.531], [-9.643, 5.572, 24.529], [-0.11, 2.102, 24.537], [-11.843, 5.92, 24.537], [-2.035, 3.707, 26.309], [-1.303, 1.629, 26.323], [-0.568, 5.446, 26.323], [-4.233, 4.051, 26.291], [-3.5, 1.973, 26.311], [-2.767, 5.792, 26.319], [-6.434, 4.394, 26.304], [-5.702, 2.312, 26.317], [-4.968, 6.132, 26.32], [-8.636, 4.745, 26.29], [-7.901, 2.664, 26.3], [-7.168, 0.579, 26.31], [-10.836, 5.098, 26.318], [-10.106, 3.011, 26.309], [-9.372, 0.93, 26.323], [-12.303, 3.364, 26.306], [-11.571, 1.281, 26.334]]}, "structure_relaxed_in_r2scan": {"lattice_angstrom": [[0.0, 5.901, 0.0], [-12.467, 0.0, 0.0], [-3.962, -0.571, 43.379]], "species": ["Be", "Be", "Be", "Be", "Be", "Be", "Be", "Be", "Be", "Be", "Be", "Be", "Be", "Be", "Be", "Be", "Be", "Be", "Be", "Be", "Be", "Be", "Be", "Be", "Be", "Be", "Be", "Be", "Be", "Be", "Be", "Be", "Be", "Be", "Al", "As", "As", "Al", "Al", "As", "As", "As", "In", "As", "In", "In", "Al", "Al", "Al", "As", "As", "As", "As", "As", "As", "In", "In", "In", "Al", "As", "Al", "As", "Al", "As", "As", "As", "As", "In", "In", "In", "Al", "As", "Al", "As", "Al", "As", "As", "As", "As", "In", "In", "In", "Al", "As", "Al", "As", "Al", "As", "As", "As", "As", "In", "In", "In", "Al", "Al", "Al", "As", "As", "As", "As", "As", "Al", "As", "In", "In", "In", "Al", "As", "Al", "As", "As", "Be", "Be", "Be", "Be", "Be", "Be", "Be", "Be", "Be", "Be", "Be", "Be", "Be", "Be", "Be", "Be", "Be", "Be", "Be", "Be", "Be", "Be", "Be", "Be", "Be", "Be", "Be", "Be", "Be", "Be", "Be", "Be", "Be", "Be", "Be", "Be", "Be", "Be", "Be", "Be", "Be", "Be", "Be", "Be", "Be", "Be", "Be", "Be", "Be", "Be", "Be", "Be", "Be", "Be", "Be", "Be", "Be", "Be", "Be", "Be", "Be", "Be", "Be", "Be", "Be", "Be", "Be", "Be", "Be", "Be", "Be", "Be", "Be", "Be", "Be", "Be", "Be", "Be", "Be", "Be", "Be", "Be", "Be", "Be", "Be", "Be", "Be", "Be", "Be", "Be", "Be", "Be", "Be", "Be", "Be", "Be", "Be", "Be", "Be", "Be", "Be", "Be", "Be", "Be", "Be", "Be", "Be", "Be", "Be", "Be", "Be", "Be", "Be", "Be", "Be", "Be", "Be", "Be", "Be"], "cartesian_positions_angstrom": [[-4.942, 4.059, -15.33], [-3.464, 5.793, -15.341], [-11.549, 5.106, -15.309], [-7.154, 4.425, -15.306], [-9.346, 4.759, -15.305], [-1.285, 5.445, -15.311], [-0.565, 3.373, -15.286], [-10.093, 0.955, -15.287], [-2.028, 1.634, -15.285], [-4.21, 1.986, -15.304], [-5.682, 0.248, -15.288], [-2.759, 3.71, -15.293], [-7.872, 0.607, -15.282], [-10.822, 3.033, -15.278], [-12.29, 1.308, -15.291], [-8.616, 2.691, -15.253], [-6.41, 2.339, -15.255], [-4.648, 5.276, -13.604], [-9.087, 6.018, -13.56], [-0.28, 4.611, -13.492], [-10.545, 4.286, -13.508], [-11.998, 2.592, -13.502], [-6.873, 5.644, -13.494], [-2.475, 4.929, -13.504], [-3.942, 3.25, -13.503], [-0.988, 0.785, -13.514], [-6.101, 3.635, -13.504], [-3.24, 1.134, -13.496], [-11.313, 0.466, -13.488], [-8.336, 3.982, -13.425], [-5.363, 1.494, -13.42], [-9.798, 2.258, -13.384], [-7.57, 1.878, -13.381], [-1.727, 2.909, -13.357], [-4.18, 5.982, -11.456], [-2.031, 1.406, -11.386], [-10.276, 1.093, -11.403], [-12.491, 5.779, -11.428], [-8.221, 5.578, -11.359], [-6.368, 1.301, -11.3], [-4.164, 4.63, -9.37], [-12.435, 4.541, -9.32], [-10.416, 2.881, -9.434], [-8.343, 4.446, -9.226], [-2.092, 3.062, -9.346], [-6.203, 3.006, -9.311], [-12.463, 5.913, -7.267], [-4.146, 5.92, -7.267], [-8.323, 5.917, -7.258], [-2.074, 1.371, -7.308], [-10.397, 1.351, -7.284], [-6.226, 1.343, -7.274], [-8.311, 4.554, -5.194], [-4.156, 4.554, -5.194], [0.0, 4.554, -5.194], [-10.389, 2.951, -5.194], [-6.233, 2.951, -5.194], [-2.078, 2.951, -5.194], [-8.311, 0.0, -3.117], [-10.389, 1.348, -3.117], [-4.156, 0.0, -3.117], [-6.233, 1.348, -3.117], [0.0, 0.0, -3.117], [-2.078, 1.348, -3.117], [-8.311, 4.554, -1.039], [-4.156, 4.554, -1.039], [0.0, 4.554, -1.039], [-10.389, 2.951, -1.039], [-6.233, 2.951, -1.039], [-2.078, 2.951, -1.039], [-8.311, 0.0, 1.039], [-10.389, 1.348, 1.039], [-4.156, 0.0, 1.039], [-6.233, 1.348, 1.039], [0.0, 0.0, 1.039], [-2.078, 1.348, 1.039], [-8.311, 4.554, 3.117], [-4.156, 4.554, 3.117], [0.0, 4.554, 3.117], [-10.389, 2.951, 3.117], [-6.233, 2.951, 3.117], [-2.078, 2.951, 3.117], [-8.311, 0.0, 5.194], [-10.389, 1.348, 5.194], [-4.156, 0.0, 5.194], [-6.233, 1.348, 5.194], [0.0, 0.0, 5.194], [-2.078, 1.348, 5.194], [-8.327, 4.546, 7.247], [-4.148, 4.533, 7.255], [-12.455, 4.558, 7.278], [-2.06, 2.938, 7.292], [-6.239, 2.941, 7.299], [-10.396, 2.93, 7.308], [-8.341, 5.901, 9.311], [-4.146, 5.893, 9.319], [-12.443, 5.902, 9.366], [-6.24, 1.298, 9.362], [-2.058, 1.327, 9.372], [-10.399, 1.411, 9.479], [-8.396, 4.328, 11.204], [-4.149, 4.445, 11.306], [-10.438, 3.024, 11.364], [-12.35, 4.539, 11.429], [-2.004, 2.982, 11.428], [-6.224, 2.875, 11.471], [-8.439, 5.763, 13.362], [-4.063, 5.568, 13.449], [-2.153, 1.226, 13.388], [-12.416, 5.964, 13.501], [-10.475, 1.651, 13.403], [-6.043, 1.159, 13.485], [-10.092, 3.033, 15.434], [-5.694, 2.379, 15.455], [-3.466, 2.008, 15.483], [-1.27, 1.639, 15.511], [-4.223, 4.096, 15.52], [-9.351, 0.923, 15.596], [-7.198, 0.6, 15.554], [-12.317, 3.38, 15.568], [-11.6, 1.266, 15.578], [-2.77, 5.777, 15.586], [-2.002, 3.763, 15.604], [-10.846, 5.067, 15.598], [-4.982, 6.14, 15.627], [-6.433, 4.396, 15.612], [-7.894, 2.715, 15.612], [-8.653, 4.727, 15.605], [-0.542, 5.409, 15.696], [-2.31, 2.469, 17.342], [-3.773, 0.736, 17.365], [-4.519, 2.818, 17.348], [-8.18, 1.431, 17.377], [-11.126, 3.838, 17.371], [-1.581, 0.38, 17.376], [-10.39, 1.76, 17.361], [-0.109, 2.111, 17.386], [-6.722, 3.159, 17.384], [-7.442, 5.234, 17.39], [-9.649, 5.574, 17.397], [-5.984, 1.081, 17.374], [-5.243, 4.886, 17.4], [-8.927, 3.492, 17.373], [-3.047, 4.55, 17.4], [-11.832, 5.919, 17.441], [-0.841, 4.187, 17.423], [-2.031, 3.708, 19.178], [-1.301, 1.623, 19.156], [-0.564, 5.435, 19.193], [-4.232, 4.059, 19.17], [-3.501, 1.974, 19.147], [-2.764, 5.788, 19.17], [-6.431, 4.402, 19.185], [-5.697, 2.328, 19.15], [-4.964, 6.137, 19.159], [-8.629, 4.738, 19.178], [-7.897, 2.667, 19.18], [-7.166, 0.581, 19.158], [-10.829, 5.088, 19.183], [-10.096, 3.011, 19.15], [-9.363, 0.921, 19.16], [-12.3, 3.362, 19.176], [-11.571, 1.274, 19.176], [-2.314, 2.462, 20.946], [-1.583, 0.377, 20.951], [-0.849, 4.197, 20.965], [-4.515, 2.811, 20.945], [-3.779, 0.726, 20.947], [-3.046, 4.546, 20.959], [-6.716, 3.159, 20.956], [-5.984, 1.075, 20.949], [-5.249, 4.892, 20.958], [-8.913, 3.501, 20.948], [-8.18, 1.418, 20.952], [-7.444, 5.235, 20.955], [-11.115, 3.852, 20.952], [-10.381, 1.764, 20.952], [-9.648, 5.583, 20.962], [-0.116, 2.113, 20.958], [-11.845, 5.929, 20.971], [-2.034, 3.706, 22.733], [-1.3, 1.623, 22.736], [-0.564, 5.438, 22.746], [-4.234, 4.054, 22.732], [-3.5, 1.97, 22.73], [-2.768, 5.786, 22.738], [-6.433, 4.4, 22.736], [-5.699, 2.319, 22.732], [-4.966, 6.135, 22.731], [-8.632, 4.743, 22.732], [-7.9, 2.661, 22.734], [-7.166, 0.578, 22.728], [-10.835, 5.095, 22.74], [-10.1, 3.012, 22.732], [-9.367, 0.927, 22.736], [-12.3, 3.36, 22.733], [-11.568, 1.275, 22.746], [-2.313, 2.462, 24.517], [-1.582, 0.378, 24.52], [-0.848, 4.196, 24.516], [-4.513, 2.807, 24.512], [-3.778, 0.723, 24.515], [-3.042, 4.542, 24.513], [-6.714, 3.155, 24.514], [-5.983, 1.07, 24.516], [-5.248, 4.889, 24.51], [-8.912, 3.5, 24.504], [-8.179, 1.414, 24.514], [-7.443, 5.232, 24.507], [-11.114, 3.854, 24.51], [-10.381, 1.767, 24.523], [-9.648, 5.581, 24.522], [-0.114, 2.114, 24.527], [-11.845, 5.931, 24.527], [-2.031, 3.706, 26.287], [-1.296, 1.63, 26.317], [-0.56, 5.439, 26.308], [-4.229, 4.045, 26.291], [-3.495, 1.971, 26.298], [-2.767, 5.785, 26.304], [-6.428, 4.393, 26.286], [-5.693, 2.315, 26.312], [-4.963, 6.126, 26.302], [-8.629, 4.737, 26.277], [-7.897, 2.662, 26.284], [-7.17, 0.575, 26.289], [-10.83, 5.093, 26.303], [-10.095, 3.012, 26.295], [-9.367, 0.925, 26.313], [-12.297, 3.362, 26.299], [-11.566, 1.275, 26.327]]}}, {"contact_face": "(0001)", "contact_strains_percent": [3.4, -2.8], "area_angstrom2": 49.0, "formula": "Al14As26Be88In12", "electron_barrier_eV": 0.15, "hole_barrier_eV": 1.21, "interface_energy_J_per_m2": 1.69, "k_mesh": [4, 4, 1], "largest_force_eV_per_angstrom": 0.049, "relaxation_settled": true, "thickest_mixed_layer_angstrom": 0.0, "contact_atoms": 88, "contact_atoms_over_3.6_angstrom_from_the_semiconductors": 66, "structure_from_the_learned_potential": {"lattice_angstrom": [[0.0, 5.901, 0.0], [-8.311, 0.0, 0.0], [1.572, -0.959, 41.589]], "species": ["Be", "Be", "Be", "Be", "Be", "Be", "Be", "Be", "Be", "Be", "Be", "Be", "Be", "Be", "Be", "Be", "Be", "Be", "Be", "Be", "Be", "Be", "Al", "As", "As", "Al", "As", "As", "In", "In", "Al", "Al", "As", "As", "As", "As", "In", "In", "Al", "As", "Al", "As", "As", "As", "In", "In", "Al", "As", "Al", "As", "As", "As", "In", "In", "Al", "As", "Al", "As", "As", "As", "In", "In", "Al", "Al", "As", "As", "As", "In", "As", "In", "Al", "As", "Al", "As", "Be", "Be", "Be", "Be", "Be", "Be", "Be", "Be", "Be", "Be", "Be", "Be", "Be", "Be", "Be", "Be", "Be", "Be", "Be", "Be", "Be", "Be", "Be", "Be", "Be", "Be", "Be", "Be", "Be", "Be", "Be", "Be", "Be", "Be", "Be", "Be", "Be", "Be", "Be", "Be", "Be", "Be", "Be", "Be", "Be", "Be", "Be", "Be", "Be", "Be", "Be", "Be", "Be", "Be", "Be", "Be", "Be", "Be", "Be", "Be", "Be", "Be", "Be", "Be", "Be", "Be"], "cartesian_positions_angstrom": [[-3.517, 4.259, -15.343], [-8.042, 5.32, -15.336], [-5.77, 4.804, -15.333], [-4.278, 0.512, -15.329], [-1.237, 3.73, -15.289], [-5.042, 2.67, -15.284], [-2.015, 5.862, -15.283], [-2.756, 2.127, -15.278], [-6.543, 1.052, -15.272], [-0.494, 1.585, -15.256], [-7.281, 3.214, -15.25], [-4.484, 5.061, -13.605], [-0.759, 0.261, -13.574], [-3.77, 3.01, -13.526], [-2.275, 4.563, -13.514], [-6.783, 5.601, -13.526], [-3.023, 0.823, -13.484], [-5.229, 1.377, -13.467], [0.002, 4.078, -13.452], [-6.003, 3.541, -13.445], [-7.521, 1.922, -13.418], [-1.509, 2.454, -13.386], [-4.154, 5.883, -11.447], [-1.957, 1.28, -11.43], [-6.323, 1.344, -11.428], [-8.25, 5.655, -11.37], [-4.154, 4.573, -9.375], [0.003, 4.488, -9.262], [-2.103, 2.968, -9.378], [-6.209, 2.977, -9.328], [-4.148, 5.894, -7.258], [-0.005, 5.92, -7.242], [-2.088, 1.353, -7.304], [-6.219, 1.336, -7.291], [-4.156, 4.554, -5.194], [0.0, 4.554, -5.194], [-6.233, 2.951, -5.194], [-2.078, 2.951, -5.194], [-4.156, 0.0, -3.117], [-6.233, 1.348, -3.117], [0.0, 0.0, -3.117], [-2.078, 1.348, -3.117], [-4.156, 4.554, -1.039], [0.0, 4.554, -1.039], [-6.233, 2.951, -1.039], [-2.078, 2.951, -1.039], [-4.156, 0.0, 1.039], [-6.233, 1.348, 1.039], [0.0, 0.0, 1.039], [-2.078, 1.348, 1.039], [-4.156, 4.554, 3.117], [0.0, 4.554, 3.117], [-6.233, 2.951, 3.117], [-2.078, 2.951, 3.117], [-4.156, 0.0, 5.194], [-6.233, 1.348, 5.194], [0.0, 0.0, 5.194], [-2.078, 1.348, 5.194], [-4.164, 4.551, 7.272], [-8.312, 4.544, 7.275], [-2.085, 2.948, 7.266], [-6.238, 2.943, 7.275], [-4.188, 5.915, 9.313], [-8.301, 5.904, 9.319], [-2.081, 1.314, 9.355], [-6.252, 1.367, 9.402], [-4.177, 4.487, 11.34], [-2.071, 2.99, 11.345], [-0.01, 4.564, 11.423], [-6.272, 2.934, 11.526], [-4.056, 5.657, 13.45], [-2.177, 1.439, 13.494], [-0.091, 5.83, 13.509], [-6.154, 1.153, 13.528], [-5.741, 2.296, 15.48], [-3.441, 1.71, 15.511], [-4.216, 3.909, 15.518], [-1.924, 3.341, 15.499], [-1.131, 1.141, 15.538], [-7.268, 0.634, 15.562], [-2.699, 5.426, 15.578], [-6.469, 4.388, 15.598], [-7.989, 2.821, 15.595], [-4.97, 5.988, 15.646], [-0.402, 4.878, 15.634], [-4.451, 2.557, 17.322], [-2.18, 2.031, 17.34], [-1.429, 5.765, 17.358], [-3.68, 0.413, 17.363], [-6.719, 3.096, 17.358], [-8.229, 1.497, 17.359], [-5.964, 0.959, 17.373], [-2.958, 4.164, 17.365], [-5.19, 4.697, 17.387], [-7.463, 5.233, 17.391], [-0.677, 3.635, 17.388], [-3.457, 1.71, 19.14], [-2.7, 5.463, 19.153], [-1.948, 3.319, 19.146], [-5.723, 2.247, 19.15], [-4.965, 5.999, 19.153], [-4.21, 3.853, 19.162], [-7.988, 2.785, 19.159], [-7.232, 0.636, 19.153], [-6.476, 4.389, 19.164], [-1.194, 1.174, 19.142], [-0.432, 4.927, 19.176], [-3.693, 0.405, 20.933], [-2.935, 4.161, 20.933], [-2.181, 2.014, 20.93], [-5.96, 0.94, 20.941], [-5.202, 4.698, 20.943], [-4.448, 2.551, 20.929], [-8.225, 1.476, 20.935], [-7.47, 5.233, 20.946], [-6.713, 3.086, 20.937], [-1.425, 5.771, 20.936], [-0.669, 3.623, 20.942], [-3.456, 1.705, 22.716], [-2.7, 5.461, 22.717], [-1.944, 3.311, 22.707], [-5.721, 2.238, 22.724], [-4.967, 5.996, 22.725], [-4.211, 3.847, 22.715], [-7.988, 2.773, 22.721], [-7.233, 0.63, 22.73], [-6.479, 4.385, 22.716], [-1.187, 1.167, 22.718], [-0.434, 4.922, 22.728], [-3.699, 0.402, 24.507], [-2.932, 4.151, 24.473], [-2.184, 2.004, 24.498], [-5.962, 0.938, 24.523], [-5.202, 4.695, 24.498], [-4.451, 2.545, 24.506], [-8.226, 1.47, 24.517], [-7.468, 5.227, 24.509], [-6.709, 3.078, 24.493], [-1.422, 5.763, 24.507], [-0.664, 3.613, 24.498]]}, "structure_relaxed_in_r2scan": {"lattice_angstrom": [[0.0, 5.901, 0.0], [-8.311, 0.0, 0.0], [1.576, -0.994, 41.553]], "species": ["Be", "Be", "Be", "Be", "Be", "Be", "Be", "Be", "Be", "Be", "Be", "Be", "Be", "Be", "Be", "Be", "Be", "Be", "Be", "Be", "Be", "Be", "Al", "As", "As", "Al", "As", "As", "In", "In", "Al", "Al", "As", "As", "As", "As", "In", "In", "Al", "As", "Al", "As", "As", "As", "In", "In", "Al", "As", "Al", "As", "As", "As", "In", "In", "Al", "As", "Al", "As", "As", "As", "In", "In", "Al", "Al", "As", "As", "As", "In", "As", "In", "Al", "As", "Al", "As", "Be", "Be", "Be", "Be", "Be", "Be", "Be", "Be", "Be", "Be", "Be", "Be", "Be", "Be", "Be", "Be", "Be", "Be", "Be", "Be", "Be", "Be", "Be", "Be", "Be", "Be", "Be", "Be", "Be", "Be", "Be", "Be", "Be", "Be", "Be", "Be", "Be", "Be", "Be", "Be", "Be", "Be", "Be", "Be", "Be", "Be", "Be", "Be", "Be", "Be", "Be", "Be", "Be", "Be", "Be", "Be", "Be", "Be", "Be", "Be", "Be", "Be", "Be", "Be", "Be", "Be"], "cartesian_positions_angstrom": [[-3.51, 4.27, -15.336], [-8.038, 5.352, -15.312], [-5.782, 4.828, -15.323], [-4.282, 0.537, -15.337], [-1.242, 3.758, -15.291], [-5.041, 2.686, -15.268], [-2.02, 5.883, -15.277], [-2.757, 2.14, -15.261], [-6.538, 1.072, -15.261], [-0.494, 1.604, -15.242], [-7.287, 3.238, -15.234], [-4.486, 5.08, -13.616], [-0.788, 0.307, -13.543], [-3.774, 3.026, -13.528], [-2.278, 4.572, -13.518], [-6.779, 5.621, -13.508], [-3.046, 0.842, -13.482], [-5.229, 1.377, -13.459], [-0.02, 4.104, -13.419], [-5.993, 3.569, -13.442], [-7.527, 1.952, -13.408], [-1.509, 2.479, -13.362], [-4.196, 5.867, -11.484], [-1.94, 1.154, -11.401], [-6.342, 1.309, -11.366], [-8.217, 5.595, -11.369], [-4.147, 4.566, -9.382], [0.001, 4.47, -9.229], [-2.089, 2.939, -9.43], [-6.205, 2.975, -9.326], [-4.141, 5.889, -7.28], [-0.008, 5.926, -7.253], [-2.09, 1.362, -7.302], [-6.217, 1.333, -7.278], [-4.156, 4.554, -5.194], [0.0, 4.554, -5.194], [-6.233, 2.951, -5.194], [-2.078, 2.951, -5.194], [-4.156, 0.0, -3.117], [-6.233, 1.348, -3.117], [0.0, 0.0, -3.117], [-2.078, 1.348, -3.117], [-4.156, 4.554, -1.039], [0.0, 4.554, -1.039], [-6.233, 2.951, -1.039], [-2.078, 2.951, -1.039], [-4.156, 0.0, 1.039], [-6.233, 1.348, 1.039], [0.0, 0.0, 1.039], [-2.078, 1.348, 1.039], [-4.156, 4.554, 3.117], [0.0, 4.554, 3.117], [-6.233, 2.951, 3.117], [-2.078, 2.951, 3.117], [-4.156, 0.0, 5.194], [-6.233, 1.348, 5.194], [0.0, 0.0, 5.194], [-2.078, 1.348, 5.194], [-4.158, 4.553, 7.266], [-8.311, 4.547, 7.27], [-2.08, 2.945, 7.286], [-6.234, 2.945, 7.29], [-4.175, 5.921, 9.335], [-8.292, 5.902, 9.345], [-2.07, 1.328, 9.361], [-6.243, 1.374, 9.392], [-4.166, 4.498, 11.338], [-2.05, 3.02, 11.366], [0.017, 4.58, 11.438], [-6.246, 2.934, 11.544], [-4.055, 5.67, 13.471], [-2.187, 1.415, 13.438], [-0.103, 5.876, 13.533], [-6.154, 1.127, 13.487], [-5.739, 2.298, 15.475], [-3.442, 1.71, 15.509], [-4.233, 3.91, 15.501], [-1.912, 3.345, 15.509], [-1.121, 1.13, 15.545], [-7.269, 0.642, 15.583], [-2.691, 5.423, 15.588], [-6.47, 4.384, 15.609], [-7.986, 2.816, 15.628], [-4.965, 5.998, 15.661], [-0.399, 4.885, 15.628], [-4.458, 2.553, 17.325], [-2.177, 2.027, 17.34], [-1.434, 5.775, 17.378], [-3.678, 0.41, 17.38], [-6.72, 3.1, 17.368], [-8.231, 1.501, 17.382], [-5.969, 0.958, 17.376], [-2.956, 4.164, 17.361], [-5.191, 4.7, 17.392], [-7.461, 5.234, 17.4], [-0.684, 3.642, 17.385], [-3.454, 1.701, 19.136], [-2.692, 5.452, 19.156], [-1.943, 3.312, 19.138], [-5.721, 2.243, 19.14], [-4.957, 5.99, 19.156], [-4.206, 3.852, 19.15], [-7.982, 2.782, 19.16], [-7.234, 0.635, 19.153], [-6.467, 4.381, 19.168], [-1.185, 1.165, 19.144], [-0.428, 4.922, 19.17], [-3.695, 0.409, 20.93], [-2.941, 4.167, 20.927], [-2.182, 2.018, 20.924], [-5.961, 0.948, 20.936], [-5.204, 4.706, 20.941], [-4.449, 2.555, 20.923], [-8.228, 1.483, 20.937], [-7.474, 5.236, 20.942], [-6.717, 3.094, 20.932], [-1.426, 5.777, 20.937], [-0.674, 3.632, 20.931], [-3.45, 1.693, 22.707], [-2.696, 5.448, 22.704], [-1.942, 3.301, 22.693], [-5.72, 2.23, 22.717], [-4.961, 5.986, 22.714], [-4.206, 3.842, 22.699], [-7.981, 2.768, 22.707], [-7.228, 0.618, 22.716], [-6.471, 4.371, 22.71], [-1.183, 1.159, 22.715], [-0.428, 4.911, 22.716], [-3.702, 0.403, 24.487], [-2.936, 4.149, 24.464], [-2.19, 2.006, 24.479], [-5.966, 0.942, 24.513], [-5.202, 4.693, 24.486], [-4.451, 2.546, 24.49], [-8.228, 1.471, 24.504], [-7.47, 5.224, 24.496], [-6.717, 3.087, 24.487], [-1.423, 5.763, 24.493], [-0.67, 3.616, 24.472]]}}, {"contact_face": "(10-11)", "contact_strains_percent": [4.2, 2.2], "area_angstrom2": 49.0, "formula": "Al12As26Be79In12", "electron_barrier_eV": 0.52, "hole_barrier_eV": 0.84, "interface_energy_J_per_m2": 1.66, "rough_electron_barriers_at_the_semiconductors_upper_and_lower_faces_from_the_field_in_its_middle_eV": [0.75, 0.28], "k_mesh": [4, 4, 1], "largest_force_eV_per_angstrom": 0.084, "relaxation_settled": true, "thickest_mixed_layer_angstrom": 0.0, "contact_atoms": 79, "contact_atoms_over_3.6_angstrom_from_the_semiconductors": 56, "structure_from_the_learned_potential": {"lattice_angstrom": [[4.156, 5.901, 0.0], [-4.156, 5.901, 0.0], [-2.303, -1.599, 39.809]], "species": ["Be", "Be", "Be", "Be", "Be", "Be", "Be", "Be", "Be", "Be", "Be", "Be", "Be", "Be", "Be", "Be", "Be", "Be", "Be", "As", "In", "As", "In", "Al", "Al", "As", "As", "As", "As", "In", "In", "Al", "Al", "As", "As", "As", "As", "In", "In", "Al", "As", "Al", "As", "As", "As", "In", "In", "Al", "As", "Al", "As", "As", "As", "In", "In", "Al", "As", "Al", "As", "As", "As", "In", "In", "Al", "Al", "As", "As", "As", "As", "Be", "Be", "Be", "Be", "Be", "Be", "Be", "Be", "Be", "Be", "Be", "Be", "Be", "Be", "Be", "Be", "Be", "Be", "Be", "Be", "Be", "Be", "Be", "Be", "Be", "Be", "Be", "Be", "Be", "Be", "Be", "Be", "Be", "Be", "Be", "Be", "Be", "Be", "Be", "Be", "Be", "Be", "Be", "Be", "Be", "Be", "Be", "Be", "Be", "Be", "Be", "Be", "Be", "Be", "Be", "Be", "Be", "Be", "Be", "Be"], "cartesian_positions_angstrom": [[-2.073, 7.523, -17.481], [2.103, 4.048, -17.412], [2.085, 8.74, -17.379], [2.089, 6.395, -17.374], [-2.048, 5.163, -17.335], [0.184, 5.207, -17.106], [0.197, 9.938, -17.082], [0.186, 0.449, -17.071], [0.175, 2.838, -17.074], [0.196, 7.516, -17.072], [-1.161, 8.696, -15.878], [3.065, 7.523, -15.724], [-1.067, 4.024, -15.647], [3.111, 5.153, -15.626], [-1.106, 6.386, -15.62], [-2.962, 7.548, -15.527], [1.161, 3.974, -15.443], [-3.056, 5.32, -15.348], [1.163, 6.346, -15.355], [0.003, 5.058, -13.843], [1.875, 8.47, -13.777], [0.011, 10.404, -13.512], [-2.041, 8.643, -13.456], [-0.011, 11.764, -11.429], [0.04, 5.922, -11.428], [2.108, 7.269, -11.445], [-2.083, 7.203, -11.339], [0.002, 4.544, -9.389], [0.008, 10.452, -9.347], [2.076, 8.855, -9.344], [-2.067, 8.871, -9.292], [0.006, 5.893, -7.275], [-0.001, 11.8, -7.258], [2.08, 7.244, -7.284], [-2.074, 7.233, -7.266], [0.0, 10.455, -5.194], [0.0, 4.554, -5.194], [2.078, 2.951, -5.194], [2.078, 8.852, -5.194], [4.156, 5.901, -3.117], [-2.078, 7.249, -3.117], [0.0, 5.901, -3.117], [2.078, 7.249, -3.117], [0.0, 10.455, -1.039], [0.0, 4.554, -1.039], [2.078, 2.951, -1.039], [2.078, 8.852, -1.039], [4.156, 5.901, 1.039], [-2.078, 7.249, 1.039], [0.0, 5.901, 1.039], [2.078, 7.249, 1.039], [0.0, 10.455, 3.117], [0.0, 4.554, 3.117], [2.078, 2.951, 3.117], [2.078, 8.852, 3.117], [4.156, 5.901, 5.194], [-2.078, 7.249, 5.194], [0.0, 5.901, 5.194], [2.078, 7.249, 5.194], [0.013, 10.328, 7.148], [-0.017, 4.541, 7.188], [-2.129, 8.793, 7.378], [2.122, 8.755, 7.431], [-0.046, 6.071, 9.077], [-0.047, 11.62, 9.182], [-2.223, 7.219, 9.61], [2.14, 7.133, 9.659], [-0.355, 9.694, 10.784], [-0.441, 4.568, 10.884], [-1.826, 8.275, 11.784], [2.344, 7.165, 12.038], [-1.749, 5.942, 12.165], [2.39, 4.79, 12.204], [-1.833, 3.584, 12.213], [0.448, 8.37, 12.448], [0.469, 5.924, 12.485], [0.496, 1.227, 12.545], [0.494, 3.547, 12.554], [0.456, 10.741, 12.572], [-0.838, 7.142, 13.808], [-0.843, 2.401, 13.835], [3.3, 5.984, 13.855], [-0.815, 9.54, 13.939], [-0.812, 4.767, 13.946], [1.409, 7.152, 14.128], [1.456, 2.441, 14.143], [-2.708, 5.941, 14.183], [1.415, 9.513, 14.214], [1.432, 4.773, 14.218], [0.123, 5.964, 15.582], [0.12, 3.6, 15.598], [0.123, 1.246, 15.548], [0.122, 10.684, 15.609], [0.114, 8.317, 15.565], [2.38, 5.961, 15.885], [2.379, 3.591, 15.909], [-1.767, 7.145, 15.886], [-1.774, 4.788, 15.926], [2.376, 8.324, 15.875], [1.087, 4.78, 17.297], [1.081, 2.418, 17.281], [-3.075, 5.964, 17.285], [1.087, 9.502, 17.298], [1.086, 7.14, 17.278], [-0.818, 10.682, 17.621], [-0.819, 8.318, 17.6], [-0.816, 5.965, 17.616], [-0.82, 3.596, 17.612], [3.332, 7.141, 17.599], [2.045, 3.598, 19.004], [-2.117, 7.14, 19.0], [-2.113, 4.779, 18.998], [2.04, 8.32, 18.994], [2.039, 5.958, 18.99], [0.138, 9.493, 19.314], [0.142, 7.14, 19.314], [0.143, 4.779, 19.321], [0.136, 2.425, 19.309], [0.14, 11.856, 19.321], [-1.154, 8.312, 20.72], [-1.164, 5.957, 20.7], [-1.16, 3.609, 20.707], [2.988, 7.152, 20.673], [2.993, 4.755, 20.701], [1.102, 8.313, 21.014], [1.109, 5.962, 21.028], [1.094, 3.602, 21.015], [-3.052, 7.14, 21.041], [-3.061, 4.757, 21.011]]}, "structure_relaxed_in_r2scan": {"lattice_angstrom": [[4.156, 5.901, 0.0], [-4.156, 5.901, 0.0], [-2.287, -1.615, 39.783]], "species": ["Be", "Be", "Be", "Be", "Be", "Be", "Be", "Be", "Be", "Be", "Be", "Be", "Be", "Be", "Be", "Be", "Be", "Be", "Be", "As", "In", "As", "In", "Al", "Al", "As", "As", "As", "As", "In", "In", "Al", "Al", "As", "As", "As", "As", "In", "In", "Al", "As", "Al", "As", "As", "As", "In", "In", "Al", "As", "Al", "As", "As", "As", "In", "In", "Al", "As", "Al", "As", "As", "As", "In", "In", "Al", "Al", "As", "As", "As", "As", "Be", "Be", "Be", "Be", "Be", "Be", "Be", "Be", "Be", "Be", "Be", "Be", "Be", "Be", "Be", "Be", "Be", "Be", "Be", "Be", "Be", "Be", "Be", "Be", "Be", "Be", "Be", "Be", "Be", "Be", "Be", "Be", "Be", "Be", "Be", "Be", "Be", "Be", "Be", "Be", "Be", "Be", "Be", "Be", "Be", "Be", "Be", "Be", "Be", "Be", "Be", "Be", "Be", "Be", "Be", "Be", "Be", "Be", "Be", "Be"], "cartesian_positions_angstrom": [[-2.091, 7.534, -17.476], [2.1, 4.1, -17.416], [2.066, 8.751, -17.383], [2.08, 6.425, -17.371], [-2.054, 5.17, -17.343], [0.164, 5.242, -17.111], [0.204, 9.961, -17.066], [0.178, 0.444, -17.06], [0.17, 2.858, -17.047], [0.208, 7.536, -17.017], [-1.202, 8.714, -15.907], [3.049, 7.526, -15.724], [-1.076, 4.048, -15.667], [3.093, 5.166, -15.635], [-1.143, 6.432, -15.668], [-2.994, 7.569, -15.511], [1.158, 4.003, -15.483], [-3.06, 5.368, -15.365], [1.145, 6.302, -15.358], [0.01, 4.916, -13.764], [1.887, 8.454, -13.776], [0.031, 10.373, -13.508], [-2.12, 8.722, -13.438], [0.026, 11.742, -11.436], [0.081, 5.92, -11.444], [2.152, 7.252, -11.43], [-2.055, 7.19, -11.353], [0.016, 4.547, -9.368], [0.017, 10.439, -9.341], [2.097, 8.844, -9.354], [-2.064, 8.85, -9.315], [0.014, 5.893, -7.279], [0.006, 11.794, -7.269], [2.089, 7.248, -7.277], [-2.07, 7.236, -7.263], [0.0, 10.455, -5.194], [0.0, 4.554, -5.194], [2.078, 2.951, -5.194], [2.078, 8.852, -5.194], [4.156, 5.901, -3.117], [-2.078, 7.249, -3.117], [0.0, 5.901, -3.117], [2.078, 7.249, -3.117], [0.0, 10.455, -1.039], [0.0, 4.554, -1.039], [2.078, 2.951, -1.039], [2.078, 8.852, -1.039], [4.156, 5.901, 1.039], [-2.078, 7.249, 1.039], [0.0, 5.901, 1.039], [2.078, 7.249, 1.039], [0.0, 10.455, 3.117], [0.0, 4.554, 3.117], [2.078, 2.951, 3.117], [2.078, 8.852, 3.117], [4.156, 5.901, 5.194], [-2.078, 7.249, 5.194], [0.0, 5.901, 5.194], [2.078, 7.249, 5.194], [0.026, 10.324, 7.143], [-0.0, 4.53, 7.18], [-2.11, 8.787, 7.376], [2.136, 8.748, 7.444], [-0.044, 6.063, 9.074], [-0.043, 11.625, 9.181], [-2.216, 7.222, 9.571], [2.137, 7.128, 9.66], [-0.385, 9.7, 10.77], [-0.472, 4.569, 10.884], [-1.862, 8.267, 11.809], [2.31, 7.164, 12.054], [-1.764, 5.935, 12.2], [2.362, 4.789, 12.227], [-1.846, 3.585, 12.247], [0.434, 8.379, 12.463], [0.446, 5.925, 12.494], [0.463, 1.226, 12.574], [0.473, 3.536, 12.555], [0.44, 10.744, 12.56], [-0.844, 7.14, 13.823], [-0.861, 2.402, 13.842], [3.279, 5.984, 13.851], [-0.822, 9.546, 13.944], [-0.816, 4.774, 13.956], [1.389, 7.148, 14.141], [1.454, 2.438, 14.143], [-2.724, 5.951, 14.195], [1.402, 9.527, 14.215], [1.419, 4.771, 14.216], [0.131, 5.965, 15.592], [0.118, 3.609, 15.607], [0.11, 1.252, 15.55], [0.127, 10.684, 15.623], [0.12, 8.322, 15.573], [2.372, 5.96, 15.88], [2.382, 3.6, 15.913], [-1.773, 7.148, 15.881], [-1.776, 4.8, 15.932], [2.365, 8.332, 15.874], [1.084, 4.783, 17.301], [1.087, 2.421, 17.284], [-3.071, 5.972, 17.29], [1.086, 9.516, 17.299], [1.089, 7.143, 17.283], [-0.811, 10.694, 17.613], [-0.812, 8.321, 17.596], [-0.811, 5.974, 17.605], [-0.808, 3.602, 17.61], [3.34, 7.147, 17.586], [2.048, 3.607, 18.994], [-2.1, 7.15, 19.005], [-2.102, 4.784, 19.0], [2.045, 8.322, 18.981], [2.043, 5.966, 18.987], [0.15, 9.501, 19.308], [0.149, 7.139, 19.314], [0.152, 4.791, 19.313], [0.147, 2.436, 19.3], [0.156, 11.86, 19.315], [-1.145, 8.323, 20.704], [-1.153, 5.953, 20.702], [-1.151, 3.632, 20.681], [3.005, 7.158, 20.666], [3.003, 4.754, 20.681], [1.11, 8.331, 21.008], [1.129, 5.951, 21.02], [1.105, 3.621, 21.008], [-3.044, 7.151, 21.053], [-3.068, 4.741, 21.008]]}}, {"contact_face": "(0001)", "contact_strains_percent": [4.9, 0.3], "area_angstrom2": 98.1, "formula": "Al28As52Be187In24", "electron_barrier_eV": 0.16, "hole_barrier_eV": 1.2, "interface_energy_J_per_m2": 1.73, "k_mesh": [4, 4, 1], "largest_force_eV_per_angstrom": 0.038, "relaxation_settled": true, "thickest_mixed_layer_angstrom": 0.0, "contact_atoms": 187, "contact_atoms_over_3.6_angstrom_from_the_semiconductors": 147, "structure_from_the_learned_potential": {"lattice_angstrom": [[8.311, 5.901, 0.0], [-8.311, 5.901, 0.0], [2.364, -1.986, 43.215]], "species": ["Be", "Be", "Be", "Be", "Be", "Be", "Be", "Be", "Be", "Be", "Be", "Be", "Be", "Be", "Be", "Be", "Be", "Be", "Be", "Be", "Be", "Be", "Be", "Be", "Be", "Be", "Be", "Be", "Be", "Be", "Be", "Be", "Be", "Be", "Be", "Be", "Be", "Be", "Be", "Be", "Be", "Al", "As", "As", "Al", "As", "As", "Al", "Al", "As", "As", "As", "As", "In", "In", "In", "In", "Al", "Al", "Al", "Al", "As", "As", "As", "As", "As", "As", "As", "As", "In", "In", "In", "In", "Al", "As", "Al", "As", "Al", "As", "Al", "As", "As", "As", "As", "As", "In", "In", "In", "In", "Al", "As", "Al", "As", "Al", "As", "Al", "As", "As", "As", "As", "As", "In", "In", "In", "In", "Al", "As", "Al", "As", "Al", "As", "Al", "As", "As", "As", "As", "As", "In", "In", "In", "In", "Al", "Al", "Al", "Al", "As", "As", "As", "As", "As", "As", "As", "As", "In", "In", "In", "In", "Al", "Al", "Al", "As", "As", "Al", "As", "As", "Be", "Be", "Be", "Be", "Be", "Be", "Be", "Be", "Be", "Be", "Be", "Be", "Be", "Be", "Be", "Be", "Be", "Be", "Be", "Be", "Be", "Be", "Be", "Be", "Be", "Be", "Be", "Be", "Be", "Be", "Be", "Be", "Be", "Be", "Be", "Be", "Be", "Be", "Be", "Be", "Be", "Be", "Be", "Be", "Be", "Be", "Be", "Be", "Be", "Be", "Be", "Be", "Be", "Be", "Be", "Be", "Be", "Be", "Be", "Be", "Be", "Be", "Be", "Be", "Be", "Be", "Be", "Be", "Be", "Be", "Be", "Be", "Be", "Be", "Be", "Be", "Be", "Be", "Be", "Be", "Be", "Be", "Be", "Be", "Be", "Be", "Be", "Be", "Be", "Be", "Be", "Be", "Be", "Be", "Be", "Be", "Be", "Be", "Be", "Be", "Be", "Be", "Be", "Be", "Be", "Be", "Be", "Be", "Be", "Be", "Be", "Be", "Be", "Be", "Be", "Be", "Be", "Be", "Be", "Be", "Be", "Be", "Be", "Be", "Be", "Be", "Be", "Be", "Be", "Be", "Be", "Be", "Be", "Be", "Be", "Be", "Be", "Be", "Be", "Be", "Be", "Be", "Be", "Be", "Be", "Be"], "cartesian_positions_angstrom": [[4.161, 5.191, -15.252], [-0.597, 5.188, -15.257], [0.61, 11.089, -15.256], [-1.808, 7.177, -15.25], [-6.491, 7.177, -15.25], [-5.333, 5.173, -15.228], [-2.967, 5.173, -15.227], [-4.149, 7.172, -15.224], [0.572, 7.186, -15.225], [-0.558, 1.285, -15.225], [0.626, 3.244, -15.228], [-0.614, 9.144, -15.228], [2.979, 3.247, -15.214], [-2.966, 9.149, -15.213], [6.52, 5.221, -15.212], [1.802, 5.222, -15.212], [1.789, 9.102, -15.2], [-1.776, 3.199, -15.2], [2.974, 7.141, -15.184], [5.348, 7.139, -15.183], [-4.15, 3.143, -15.125], [-0.64, 6.53, -13.511], [-7.661, 6.53, -13.509], [5.333, 4.587, -13.461], [2.987, 4.586, -13.461], [-4.151, 8.581, -13.468], [1.77, 10.447, -13.461], [-1.756, 4.546, -13.462], [0.549, 4.561, -13.455], [-0.536, 10.463, -13.455], [-0.564, 2.646, -13.45], [-4.149, 4.549, -13.431], [0.576, 8.548, -13.448], [-5.282, 6.521, -13.444], [-3.02, 6.521, -13.442], [6.718, 6.506, -13.423], [1.602, 6.506, -13.421], [1.807, 2.649, -13.371], [-1.798, 8.551, -13.369], [-2.879, 2.638, -13.314], [2.888, 8.542, -13.31], [4.163, 5.603, -11.476], [-6.392, 7.19, -11.476], [-1.906, 7.19, -11.476], [-4.152, 5.811, -11.388], [5.98, 7.294, -11.418], [2.348, 7.291, -11.416], [-0.252, 11.728, -11.38], [0.26, 5.827, -11.381], [0.061, 4.541, -9.327], [-0.046, 10.44, -9.328], [4.164, 4.48, -9.304], [-4.148, 4.593, -9.298], [-2.065, 3.028, -9.364], [2.08, 8.929, -9.364], [2.096, 2.922, -9.339], [-2.083, 8.821, -9.337], [4.157, 5.904, -7.263], [0.034, 5.907, -7.246], [-0.03, 11.807, -7.247], [-4.155, 5.925, -7.221], [2.09, 7.273, -7.318], [6.226, 7.273, -7.318], [-6.25, 7.22, -7.282], [-2.057, 7.219, -7.28], [-4.156, 4.554, -5.194], [0.0, 10.455, -5.194], [0.0, 4.554, -5.194], [4.156, 4.554, -5.194], [2.078, 8.852, -5.194], [-2.078, 8.852, -5.194], [-2.078, 2.951, -5.194], [2.078, 2.951, -5.194], [-4.156, 5.901, -3.117], [2.078, 7.249, -3.117], [8.311, 5.901, -3.117], [-2.078, 7.249, -3.117], [0.0, 5.901, -3.117], [6.233, 7.249, -3.117], [4.156, 5.901, -3.117], [-6.233, 7.249, -3.117], [-4.156, 4.554, -1.039], [0.0, 10.455, -1.039], [0.0, 4.554, -1.039], [4.156, 4.554, -1.039], [2.078, 8.852, -1.039], [-2.078, 8.852, -1.039], [-2.078, 2.951, -1.039], [2.078, 2.951, -1.039], [-4.156, 5.901, 1.039], [2.078, 7.249, 1.039], [8.311, 5.901, 1.039], [-2.078, 7.249, 1.039], [0.0, 5.901, 1.039], [6.233, 7.249, 1.039], [4.156, 5.901, 1.039], [-6.233, 7.249, 1.039], [-4.156, 4.554, 3.117], [0.0, 10.455, 3.117], [0.0, 4.554, 3.117], [4.156, 4.554, 3.117], [2.078, 8.852, 3.117], [-2.078, 8.852, 3.117], [-2.078, 2.951, 3.117], [2.078, 2.951, 3.117], [-4.156, 5.901, 5.194], [2.078, 7.249, 5.194], [8.311, 5.901, 5.194], [-2.078, 7.249, 5.194], [0.0, 5.901, 5.194], [6.233, 7.249, 5.194], [4.156, 5.901, 5.194], [-6.233, 7.249, 5.194], [4.154, 4.536, 7.26], [-0.006, 4.545, 7.272], [0.002, 10.446, 7.27], [-4.158, 4.556, 7.279], [2.078, 8.851, 7.266], [-2.084, 2.95, 7.265], [-2.078, 8.843, 7.271], [2.072, 2.942, 7.271], [4.15, 5.913, 9.285], [-0.036, 5.901, 9.32], [0.027, 11.802, 9.318], [-4.161, 5.902, 9.345], [6.246, 7.213, 9.349], [2.056, 7.214, 9.351], [-6.229, 7.269, 9.397], [-2.092, 7.269, 9.397], [4.151, 4.589, 11.37], [-4.159, 4.474, 11.381], [0.052, 10.436, 11.399], [-0.061, 4.533, 11.4], [-2.096, 2.912, 11.407], [2.086, 8.815, 11.41], [2.066, 3.024, 11.441], [-2.077, 8.926, 11.441], [-0.263, 5.823, 13.454], [0.245, 11.725, 13.455], [4.148, 5.81, 13.462], [-5.977, 7.289, 13.493], [-2.344, 7.292, 13.494], [-4.16, 5.601, 13.547], [6.388, 7.189, 13.55], [1.906, 7.189, 13.552], [2.88, 2.64, 15.386], [-2.893, 8.539, 15.389], [-1.806, 2.651, 15.444], [1.795, 8.552, 15.446], [-6.723, 6.5, 15.494], [-1.603, 6.5, 15.497], [4.152, 4.548, 15.508], [5.281, 6.517, 15.518], [3.017, 6.516, 15.52], [-0.545, 4.559, 15.53], [0.536, 10.46, 15.532], [0.568, 2.645, 15.523], [-5.334, 4.589, 15.535], [-2.988, 4.588, 15.537], [-0.579, 8.547, 15.525], [1.761, 4.545, 15.538], [-1.767, 10.448, 15.539], [4.149, 8.584, 15.542], [0.64, 6.524, 15.585], [7.66, 6.524, 15.59], [-4.163, 9.04, 17.201], [-2.977, 7.133, 17.259], [-5.348, 7.134, 17.26], [-1.8, 5.216, 17.287], [1.778, 3.195, 17.275], [-6.522, 5.218, 17.287], [-1.789, 9.097, 17.275], [-2.977, 3.242, 17.287], [2.968, 9.143, 17.287], [4.152, 7.167, 17.299], [-0.624, 3.237, 17.303], [0.615, 9.14, 17.303], [0.56, 1.279, 17.302], [-0.569, 7.181, 17.301], [2.968, 5.169, 17.303], [5.332, 5.168, 17.304], [6.492, 7.172, 17.328], [1.809, 7.172, 17.328], [0.599, 5.182, 17.333], [-0.609, 11.085, 17.335], [-4.162, 5.186, 17.33], [0.602, 6.534, 19.088], [-0.591, 8.508, 19.078], [-2.971, 8.486, 19.065], [4.149, 4.534, 19.093], [2.97, 6.512, 19.082], [1.787, 8.501, 19.089], [0.594, 10.476, 19.104], [-1.789, 10.454, 19.088], [5.33, 6.511, 19.083], [4.15, 8.502, 19.08], [-5.351, 4.568, 19.098], [7.698, 6.534, 19.09], [-1.799, 2.6, 19.089], [-2.972, 4.568, 19.098], [-4.162, 6.53, 19.04], [-6.541, 6.539, 19.076], [0.58, 2.606, 19.079], [-0.606, 4.574, 19.103], [-1.782, 6.539, 19.075], [2.959, 2.584, 19.065], [1.778, 4.553, 19.087], [0.593, 5.184, 20.872], [-0.594, 7.151, 20.858], [-2.973, 7.147, 20.854], [-4.161, 9.11, 20.852], [2.965, 5.18, 20.867], [1.784, 7.151, 20.868], [0.594, 9.12, 20.867], [-1.787, 9.114, 20.86], [5.336, 5.179, 20.869], [4.151, 7.146, 20.861], [2.966, 9.122, 20.866], [-0.604, 11.085, 20.875], [6.518, 7.149, 20.871], [-2.974, 3.22, 20.867], [-4.159, 5.188, 20.87], [-6.535, 5.188, 20.868], [0.584, 1.248, 20.86], [-0.603, 3.218, 20.867], [-1.784, 5.188, 20.867], [-5.346, 7.147, 20.855], [1.777, 3.212, 20.86], [0.588, 6.526, 22.646], [-0.597, 8.493, 22.642], [-2.976, 8.492, 22.639], [4.148, 4.556, 22.648], [2.963, 6.522, 22.649], [1.777, 8.493, 22.646], [0.59, 10.462, 22.651], [-1.788, 10.458, 22.651], [5.337, 6.521, 22.652], [4.151, 8.49, 22.645], [-5.348, 4.56, 22.648], [7.71, 6.524, 22.652], [-1.788, 2.587, 22.649], [-2.972, 4.557, 22.648], [-4.159, 6.526, 22.641], [-6.536, 6.526, 22.646], [0.586, 2.589, 22.644], [-0.601, 4.557, 22.648], [-1.785, 6.526, 22.644], [2.963, 2.59, 22.639], [1.774, 4.556, 22.646], [0.582, 5.179, 24.424], [-0.599, 7.15, 24.424], [-2.97, 7.15, 24.422], [-4.161, 9.116, 24.422], [2.959, 5.178, 24.432], [1.773, 7.148, 24.425], [0.59, 9.118, 24.424], [-1.786, 9.116, 24.419], [5.338, 5.174, 24.436], [4.152, 7.142, 24.43], [2.969, 9.114, 24.419], [-0.599, 11.076, 24.437], [6.525, 7.138, 24.439], [-2.971, 3.208, 24.425], [-4.152, 5.179, 24.423], [-6.531, 5.179, 24.433], [0.588, 1.241, 24.43], [-0.601, 3.208, 24.424], [-1.784, 5.176, 24.431], [-5.343, 7.148, 24.422], [1.771, 3.211, 24.417], [0.576, 6.525, 26.204], [-0.598, 8.495, 26.194], [-2.977, 8.494, 26.192], [4.145, 4.563, 26.216], [2.955, 6.532, 26.214], [1.769, 8.5, 26.19], [0.593, 10.465, 26.218], [-1.787, 10.455, 26.252], [5.334, 6.51, 26.227], [4.152, 8.478, 26.205], [-5.334, 4.558, 26.204], [7.715, 6.51, 26.226], [-1.787, 2.559, 26.201], [-2.966, 4.536, 26.211], [-4.15, 6.525, 26.203], [-6.528, 6.532, 26.213], [0.585, 2.577, 26.205], [-0.607, 4.535, 26.211], [-1.786, 6.528, 26.212], [2.968, 2.599, 26.188], [1.762, 4.558, 26.204]]}, "structure_relaxed_in_r2scan": {"lattice_angstrom": [[8.311, 5.901, 0.0], [-8.311, 5.901, 0.0], [2.366, -1.986, 43.182]], "species": ["Be", "Be", "Be", "Be", "Be", "Be", "Be", "Be", "Be", "Be", "Be", "Be", "Be", "Be", "Be", "Be", "Be", "Be", "Be", "Be", "Be", "Be", "Be", "Be", "Be", "Be", "Be", "Be", "Be", "Be", "Be", "Be", "Be", "Be", "Be", "Be", "Be", "Be", "Be", "Be", "Be", "Al", "As", "As", "Al", "As", "As", "Al", "Al", "As", "As", "As", "As", "In", "In", "In", "In", "Al", "Al", "Al", "Al", "As", "As", "As", "As", "As", "As", "As", "As", "In", "In", "In", "In", "Al", "As", "Al", "As", "Al", "As", "Al", "As", "As", "As", "As", "As", "In", "In", "In", "In", "Al", "As", "Al", "As", "Al", "As", "Al", "As", "As", "As", "As", "As", "In", "In", "In", "In", "Al", "As", "Al", "As", "Al", "As", "Al", "As", "As", "As", "As", "As", "In", "In", "In", "In", "Al", "Al", "Al", "Al", "As", "As", "As", "As", "As", "As", "As", "As", "In", "In", "In", "In", "Al", "Al", "Al", "As", "As", "Al", "As", "As", "Be", "Be", "Be", "Be", "Be", "Be", "Be", "Be", "Be", "Be", "Be", "Be", "Be", "Be", "Be", "Be", "Be", "Be", "Be", "Be", "Be", "Be", "Be", "Be", "Be", "Be", "Be", "Be", "Be", "Be", "Be", "Be", "Be", "Be", "Be", "Be", "Be", "Be", "Be", "Be", "Be", "Be", "Be", "Be", "Be", "Be", "Be", "Be", "Be", "Be", "Be", "Be", "Be", "Be", "Be", "Be", "Be", "Be", "Be", "Be", "Be", "Be", "Be", "Be", "Be", "Be", "Be", "Be", "Be", "Be", "Be", "Be", "Be", "Be", "Be", "Be", "Be", "Be", "Be", "Be", "Be", "Be", "Be", "Be", "Be", "Be", "Be", "Be", "Be", "Be", "Be", "Be", "Be", "Be", "Be", "Be", "Be", "Be", "Be", "Be", "Be", "Be", "Be", "Be", "Be", "Be", "Be", "Be", "Be", "Be", "Be", "Be", "Be", "Be", "Be", "Be", "Be", "Be", "Be", "Be", "Be", "Be", "Be", "Be", "Be", "Be", "Be", "Be", "Be", "Be", "Be", "Be", "Be", "Be", "Be", "Be", "Be", "Be", "Be", "Be", "Be", "Be", "Be", "Be", "Be", "Be"], "cartesian_positions_angstrom": [[4.16, 5.196, -15.23], [-0.582, 5.195, -15.244], [0.589, 11.094, -15.242], [-1.814, 7.171, -15.234], [-6.491, 7.17, -15.236], [-5.319, 5.164, -15.223], [-2.986, 5.164, -15.224], [-4.151, 7.188, -15.217], [0.562, 7.196, -15.216], [-0.553, 1.297, -15.213], [0.63, 3.256, -15.206], [-0.623, 9.153, -15.204], [2.991, 3.259, -15.201], [-2.982, 9.162, -15.204], [6.506, 5.235, -15.21], [1.813, 5.237, -15.209], [1.788, 9.092, -15.184], [-1.781, 3.193, -15.183], [2.968, 7.142, -15.166], [5.347, 7.143, -15.162], [-4.153, 3.138, -15.125], [-0.644, 6.548, -13.517], [-7.658, 6.543, -13.516], [5.346, 4.583, -13.443], [2.974, 4.587, -13.445], [-4.15, 8.588, -13.467], [1.768, 10.446, -13.465], [-1.76, 4.549, -13.463], [0.562, 4.576, -13.434], [-0.554, 10.475, -13.432], [-0.555, 2.678, -13.442], [-4.152, 4.546, -13.424], [0.563, 8.573, -13.442], [-5.282, 6.518, -13.464], [-3.019, 6.516, -13.463], [6.719, 6.528, -13.442], [1.597, 6.529, -13.442], [1.815, 2.662, -13.348], [-1.809, 8.562, -13.345], [-2.865, 2.654, -13.306], [2.875, 8.552, -13.304], [4.163, 5.607, -11.464], [-6.383, 7.167, -11.439], [-1.921, 7.164, -11.434], [-4.15, 5.802, -11.416], [5.987, 7.277, -11.392], [2.336, 7.27, -11.39], [-0.25, 11.728, -11.402], [0.254, 5.827, -11.403], [0.049, 4.556, -9.319], [-0.04, 10.458, -9.319], [4.16, 4.478, -9.293], [-4.153, 4.602, -9.296], [-2.07, 3.032, -9.377], [2.079, 8.931, -9.379], [2.079, 2.931, -9.36], [-2.07, 8.832, -9.362], [4.157, 5.905, -7.277], [0.029, 5.913, -7.261], [-0.025, 11.815, -7.261], [-4.154, 5.933, -7.24], [2.09, 7.28, -7.309], [6.225, 7.28, -7.309], [-6.25, 7.237, -7.274], [-2.058, 7.238, -7.275], [-4.156, 4.554, -5.194], [0.0, 10.455, -5.194], [0.0, 4.554, -5.194], [4.156, 4.554, -5.194], [2.078, 8.852, -5.194], [-2.078, 8.852, -5.194], [-2.078, 2.951, -5.194], [2.078, 2.951, -5.194], [-4.156, 5.901, -3.117], [2.078, 7.249, -3.117], [8.311, 5.901, -3.117], [-2.078, 7.249, -3.117], [0.0, 5.901, -3.117], [6.233, 7.249, -3.117], [4.156, 5.901, -3.117], [-6.233, 7.249, -3.117], [-4.156, 4.554, -1.039], [0.0, 10.455, -1.039], [0.0, 4.554, -1.039], [4.156, 4.554, -1.039], [2.078, 8.852, -1.039], [-2.078, 8.852, -1.039], [-2.078, 2.951, -1.039], [2.078, 2.951, -1.039], [-4.156, 5.901, 1.039], [2.078, 7.249, 1.039], [8.311, 5.901, 1.039], [-2.078, 7.249, 1.039], [0.0, 5.901, 1.039], [6.233, 7.249, 1.039], [4.156, 5.901, 1.039], [-6.233, 7.249, 1.039], [-4.156, 4.554, 3.117], [0.0, 10.455, 3.117], [0.0, 4.554, 3.117], [4.156, 4.554, 3.117], [2.078, 8.852, 3.117], [-2.078, 8.852, 3.117], [-2.078, 2.951, 3.117], [2.078, 2.951, 3.117], [-4.156, 5.901, 5.194], [2.078, 7.249, 5.194], [8.311, 5.901, 5.194], [-2.078, 7.249, 5.194], [0.0, 5.901, 5.194], [6.233, 7.249, 5.194], [4.156, 5.901, 5.194], [-6.233, 7.249, 5.194], [4.153, 4.54, 7.256], [-0.007, 4.545, 7.264], [0.002, 10.446, 7.264], [-4.158, 4.555, 7.272], [2.078, 8.844, 7.289], [-2.083, 2.944, 7.288], [-2.079, 8.839, 7.292], [2.074, 2.937, 7.292], [4.151, 5.913, 9.31], [-0.031, 5.898, 9.335], [0.023, 11.798, 9.336], [-4.16, 5.894, 9.361], [6.246, 7.221, 9.358], [2.057, 7.222, 9.36], [-6.229, 7.267, 9.401], [-2.091, 7.268, 9.401], [4.149, 4.591, 11.376], [-4.161, 4.463, 11.375], [0.041, 10.446, 11.4], [-0.055, 4.544, 11.398], [-2.081, 2.913, 11.447], [2.068, 8.817, 11.449], [2.066, 3.023, 11.467], [-2.08, 8.925, 11.467], [-0.265, 5.809, 13.486], [0.247, 11.717, 13.487], [4.147, 5.787, 13.503], [-5.988, 7.264, 13.479], [-2.337, 7.263, 13.48], [-4.164, 5.595, 13.547], [6.378, 7.141, 13.518], [1.911, 7.146, 13.525], [2.869, 2.64, 15.392], [-2.883, 8.541, 15.394], [-1.818, 2.648, 15.428], [1.802, 8.55, 15.431], [-6.725, 6.515, 15.53], [-1.603, 6.512, 15.532], [4.148, 4.534, 15.512], [5.276, 6.506, 15.552], [3.018, 6.505, 15.549], [-0.564, 4.559, 15.518], [0.549, 10.462, 15.516], [0.548, 2.658, 15.532], [-5.349, 4.57, 15.528], [-2.978, 4.566, 15.528], [-0.566, 8.562, 15.531], [1.76, 4.536, 15.552], [-1.77, 10.437, 15.551], [4.151, 8.57, 15.558], [0.645, 6.528, 15.598], [7.658, 6.532, 15.603], [-4.163, 9.029, 17.217], [-2.974, 7.13, 17.255], [-5.353, 7.129, 17.256], [-1.816, 5.221, 17.299], [1.778, 3.18, 17.268], [-6.507, 5.222, 17.298], [-1.793, 9.08, 17.27], [-2.994, 3.24, 17.291], [2.982, 9.145, 17.289], [4.149, 7.173, 17.31], [-0.633, 3.238, 17.297], [0.619, 9.143, 17.296], [0.553, 1.282, 17.306], [-0.564, 7.183, 17.3], [2.98, 5.15, 17.314], [5.317, 5.151, 17.311], [6.488, 7.158, 17.322], [1.81, 7.158, 17.323], [0.582, 5.177, 17.329], [-0.593, 11.081, 17.33], [-4.163, 5.184, 17.313], [0.601, 6.531, 19.081], [-0.59, 8.513, 19.06], [-2.969, 8.492, 19.053], [4.148, 4.531, 19.086], [2.976, 6.512, 19.079], [1.783, 8.502, 19.073], [0.593, 10.479, 19.092], [-1.781, 10.459, 19.08], [5.322, 6.511, 19.08], [4.15, 8.507, 19.075], [-5.34, 4.575, 19.095], [7.7, 6.532, 19.084], [-1.796, 2.601, 19.072], [-2.985, 4.572, 19.092], [-4.163, 6.534, 19.03], [-6.545, 6.546, 19.076], [0.576, 2.609, 19.064], [-0.604, 4.574, 19.093], [-1.78, 6.547, 19.075], [2.955, 2.591, 19.051], [1.768, 4.556, 19.08], [0.586, 5.178, 20.865], [-0.595, 7.155, 20.848], [-2.966, 7.154, 20.852], [-4.163, 9.11, 20.844], [2.966, 5.174, 20.866], [1.784, 7.152, 20.865], [0.59, 9.126, 20.854], [-1.786, 9.11, 20.846], [5.328, 5.176, 20.863], [4.149, 7.145, 20.855], [2.969, 9.124, 20.853], [-0.598, 11.082, 20.869], [6.515, 7.151, 20.865], [-2.98, 3.221, 20.857], [-4.16, 5.187, 20.863], [-6.537, 5.19, 20.863], [0.582, 1.25, 20.854], [-0.604, 3.22, 20.854], [-1.785, 5.188, 20.864], [-5.356, 7.153, 20.852], [1.772, 3.209, 20.845], [0.592, 6.526, 22.636], [-0.6, 8.501, 22.624], [-2.97, 8.5, 22.628], [4.15, 4.563, 22.645], [2.961, 6.525, 22.642], [1.776, 8.498, 22.629], [0.586, 10.469, 22.646], [-1.785, 10.464, 22.644], [5.335, 6.524, 22.64], [4.148, 8.494, 22.635], [-5.341, 4.565, 22.644], [7.708, 6.528, 22.64], [-1.788, 2.592, 22.63], [-2.978, 4.562, 22.643], [-4.161, 6.531, 22.628], [-6.535, 6.534, 22.644], [0.586, 2.594, 22.633], [-0.598, 4.56, 22.646], [-1.787, 6.534, 22.642], [2.962, 2.599, 22.625], [1.768, 4.56, 22.636], [0.582, 5.18, 24.415], [-0.605, 7.158, 24.412], [-2.965, 7.158, 24.417], [-4.164, 9.122, 24.411], [2.954, 5.182, 24.424], [1.775, 7.153, 24.423], [0.589, 9.124, 24.412], [-1.785, 9.118, 24.403], [5.332, 5.18, 24.424], [4.15, 7.138, 24.418], [2.964, 9.115, 24.406], [-0.596, 11.081, 24.429], [6.522, 7.138, 24.432], [-2.97, 3.208, 24.412], [-4.153, 5.181, 24.414], [-6.529, 5.186, 24.426], [0.586, 1.24, 24.42], [-0.605, 3.208, 24.409], [-1.786, 5.18, 24.424], [-5.35, 7.156, 24.42], [1.773, 3.211, 24.403], [0.578, 6.53, 26.196], [-0.606, 8.508, 26.176], [-2.967, 8.506, 26.179], [4.14, 4.576, 26.203], [2.953, 6.539, 26.211], [1.767, 8.506, 26.18], [0.597, 10.478, 26.204], [-1.786, 10.469, 26.24], [5.33, 6.519, 26.217], [4.146, 8.486, 26.194], [-5.336, 4.562, 26.192], [7.72, 6.52, 26.217], [-1.785, 2.558, 26.187], [-2.959, 4.539, 26.196], [-4.152, 6.531, 26.194], [-6.526, 6.543, 26.213], [0.591, 2.586, 26.193], [-0.614, 4.538, 26.198], [-1.786, 6.541, 26.203], [2.97, 2.606, 26.18], [1.763, 4.562, 26.188]]}}], "notes_on_the_results": {"notes": ["in cell 3 the two interfaces together are rich in the semiconductor's anions, as the search could choose among a face's endings and add atoms; a real contact with fewer to draw on could have another barrier", "the search could add or remove atoms at the chemical potentials given, as if from a reservoir, and the interface energy includes what that gained; had the two crystals been their only source, with pure elements left over or the alloy's proportions shifted, the same cells would give 1.71 J/m², or less if those elements reacted in turn"]}, "run_times": ["structure search with the learned potential PET-MAD, 5 runs (129 to 291 atoms): 546 to 1,841 s each on 16 vCPUs (AMD EPYC, Intel Xeon).", "r²SCAN relaxation in our DFT code, 4 runs (129 to 291 atoms): 84 to 338 s each on 16 vCPUs (AMD EPYC).", "r²SCAN single point in our DFT code (231 atoms): 1,281 s on 16 vCPUs (AMD EPYC).", "r²SCAN single point in our DFT code, 2 runs (129 to 140 atoms): 101 to 147 s each on 16 vCPUs (AMD EPYC).", "r²SCAN single point in our DFT code (291 atoms): 193 s on 60 vCPUs (Intel Xeon)."]}